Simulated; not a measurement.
{"formula": "KCo2ScF8", "space_group": "C2/m", "property": "effective masses", "method": {"name": "r²SCAN+U without spin–orbit coupling or phonons, as the bare bands' conductivity masses, averaged over each edge's carriers at 300 K", "program": "The DFT code and BoltzTraP2 26.3.1"}, "notes": ["A carrier's mass is the harmonic mean over directions.", "The distance to the next band is the least at one k-point, among the states within 0.1 eV of the edge.", "The moments are held in their order, which a real crystal may have lost at 300 K. Another order, even of nearly the same energy, can halve or double a heavy mass.", "Values are capped at 50 mₑ. A heavier mass is only rough, and the interpolation's noise can make it far too light.", "These masses can depend strongly on the U, and with the same U two codes differed by a quarter in one of our tests. Real carriers in such a crystal may hop as small polarons, which are left out.", "Coordinates of k are in the reciprocal axes of the conventional cell.", "The remaining notes are on the crystal's structure and ground state.", "In our tests on five chlorides and bromides, the gap in r²SCAN with a U was up to 1.5 eV too narrow. We have tested no fluoride, whose gap may be several eV too narrow.", "r²SCAN+U can choose the wrong magnetic order, or give one to a crystal that really has none."], "caution": "Some of these results are doubtful; see the notes after them.", "structure": {"cell": {"a": 7.713, "b": 6.47, "c": 7.21, "beta": 101.93}, "sites": [["K", "2a", 0, 0, 0], ["Co", "4i", 0.4506, 0, 0.772], ["Sc", "2c", 0, 0, 0.5], ["F", "4i", 0.2649, 0, 0.5377], ["F", "4i", 0.3386, 0, -0.0049], ["F", "8j", 0.0221, 0.2177, 0.7064]], "relaxed_in": "r²SCAN+U (U = 2.3 eV on Co)", "starting_structure": "a calculated one from the Alexandria database"}, "values": {"electron_mass_mₑ": 43, "electron_masses_by_direction_mₑ": {"along b": 14, "at 2° from c": "over 50", "at 2° from the normal to the bc plane": "over 50"}, "electron_density_of_states_mass_mₑ": 34, "effective_density_of_conduction_states_at_300_K_per_cm3": 4.9e+21, "conduction_bottom_at": "zone-boundary point k = (0.5, 0.5, 0)", "distance_to_the_next_conduction_band_of_its_spin_eV": 0.15, "hole_mass_mₑ": 39, "hole_masses_by_direction_mₑ": {"along b": 14, "at 5° from a": "over 50", "at 5° from the normal to the ab plane": "over 50"}, "hole_density_of_states_mass_mₑ": 24, "effective_density_of_valence_states_at_300_K_per_cm3": 2.9e+21, "valence_top_at": "Γ", "distance_to_the_next_valence_band_of_its_spin_eV": 0.15}, "ground_state": {"method": "r²SCAN+U", "program": "dft", "energy_above_hull_meV_per_atom": 96, "magnetic_order": "antiferromagnetic"}, "notes_on_the_results": {"notes": ["Electrons, whose edge lies at the zone-boundary point k = (0.5, 0.5, 0): 14.5 mₑ along b, 3500 at 2° from c and 4800 at 2° from the normal to the bc plane, with a harmonic mean of 43.3. Their density-of-states mass, with all bands and valleys, is 33.5 mₑ. At the edge's own wavevector, the next band of its spin lies 0.23 eV higher. Among the states within 0.1 eV of the edge, that vertical distance falls to about 0.15 eV.", "Holes, whose edge lies at Γ: 14.3 mₑ along b, 150 at 5° from a and 1200 at 5° from the normal to the ab plane, with a harmonic mean of 38.7. Their density-of-states mass, with all bands and valleys, is 23.7 mₑ. At the edge's own wavevector, the next band of its spin lies 0.24 eV lower. Among the states within 0.1 eV of the edge, that vertical distance falls to about 0.15 eV."], "on_the_method": {"known_error": "We have no test on magnets or on bands as narrow as its electrons' and holes', whose masses depend strongly on the functional and the U, and whose real carriers often hop as small polarons."}}, "run_times": {"this_property": ["r²SCAN+U single point with band energies, 5 runs (12 atoms, 240 k-points, spin-polarised): from 17 s (bands at 1 k-point) to 66 s (bands at 320 k-points) on 16 vCPUs (Intel Xeon), summing to 3.5 min.", "BoltzTraP2, band interpolation and Boltzmann transport (12 atoms, 8 bands, 93 irreducible k-points): 8 s on 4 vCPUs (AMD EPYC).", "Together these used 57 vCPU-minutes."]}}